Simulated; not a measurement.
{"formula": "GeAs3", "space_group": "R-3m", "property": "plasma frequency and Fermi velocity", "method": {"name": "r²SCAN+rVV10", "program": "The DFT code and BoltzTraP2 26.3.1", "known_error": "In our tests on 28 metals, its plasma frequencies missed the measured ones by 13% in the median and were mostly too high, most of all in the magnets Fe and FeSn, at 1.7 and 2.6 times the measured."}, "notes": ["BoltzTraP2 interpolated the bands from 396 irreducible k-points. The sums over the Fermi surface are at 300 K, without spin–orbit coupling. The plasma frequency is Drude's, unscreened. All electrons are taken to have one mean free path λ, which isn't calculated. Correlations that make electrons heavier are left out."], "values": {"plasma_frequency_eV": 4.58, "rms_fermi_velocity_1e5_m_per_s": 8.7, "resistivity_times_mean_free_path_1e-16_ohm_m2": 21.2, "lowest_plasma_frequency_eV": 4.43, "highest_plasma_frequency_eV": 4.87, "resistivity_times_mean_free_path_along_best_axis_1e-16_ohm_m2": 18.2, "resistivity_times_mean_free_path_along_worst_axis_1e-16_ohm_m2": 23.1}, "structure": {"cell": {"a": 7.462, "c": 10.632}, "sites": [["Ge", "6c", 0, 0, 0.2323], ["As", "18h", 0.1642, 0.8358, 0.5576]], "relaxed_in": "r²SCAN+rVV10", "starting_structure": "a calculated one from the Alexandria database"}, "ground_state": {"method": "r²SCAN+rVV10", "program": "dft", "energy_above_hull_meV_per_atom": 72, "magnetic_order": "none"}, "notes_on_the_results": {"notes": ["The plasma frequency is 4.43 eV in the ab plane and 4.87 along c, with a root mean square of 4.58. On their own k-mesh, these sums have 0.23 states per eV and atom at the Fermi level.", "The resistivity times λ is 23.1 × 10⁻¹⁶ Ω m² in the ab plane and 18.2 along c, with a harmonic mean of 21.2."]}, "run_times": {"this_property": ["r²SCAN+rVV10 single point with band energies (8 atoms, 7×7×7 k-mesh, bands at 58 k-points): 10 s on 4 vCPUs (AMD EPYC).", "r²SCAN+rVV10 single point with band energies, 4 runs (8 atoms, 7×7×7 k-mesh): from 11 s (bands at 320 k-points) to 15 s (bands at 144 k-points) on 16 vCPUs (AMD EPYC), summing to 51 s.", "BoltzTraP2, band interpolation and Boltzmann transport, 3 runs (8 atoms, 4 bands): from 8 s (58 irreducible k-points) to 14 s (396 irreducible k-points) on 4 vCPUs (Intel Xeon), summing to 32 s.", "Together these used 16 vCPU-minutes."]}}